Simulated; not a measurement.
{"formula": "YS2", "space_group": "P2_1/c", "property": "relaxed structure and formation energy", "method": {"name": "r²SCAN", "program": "dft", "known_error": "On compounds other than oxides and halides in our tests, it missed measured formation enthalpies by 0.06 eV per atom and volumes by 1.6% on average. Its competing phases and elements may have used any of our builds. Put on one zero, their energies agreed within 0.13 meV per atom in nine of ten, but about one magnetic run in fifty ended in another state."}, "notes": ["A learned potential took the relaxation's first steps, and DFT finished it. No distortion of lower symmetry was looked for, except any that an order of spins or orbitals brings, so the crystal may be unstable against one.", "The hull is built from a list of measured and predicted phases of these elements, in the same method. Most of those were relaxed by a learned potential and then loosely by DFT, which in a few left the potential's cell as it was.", "In our tests the cohesive energies of 22 transition metals missed by 0.4 eV per atom on average, and a compound carries its elements' errors in proportion.", "A label such as S1 counts that element's sites, in the structure's order.", "The formation energy is relative to hcp Y (ferromagnetic in r²SCAN, unlike the real metal; the moments lower that metal by about 40 meV per Y atom) and orthorhombic S₈."], "caution": "Some of these results are doubtful; see the notes after them.", "values": {"formation_energy_eV_per_atom": -1.99, "energy_above_hull_meV_per_atom": 17, "cohesive_energy_eV_per_atom": 5.33, "band_gap_eV": 0.69, "gap_is_direct": false, "least_direct_gap_eV": 1.48, "density_g_per_cm3": 4.19, "volume_Å3_per_atom": 20.21, "magnetic_order": "none", "dimensions_of_bonding": 3, "is_polar": false, "nearest_neighbours_Å": {"S–S": 2.14, "Y–S": 2.77}, "neighbours": {"Y": "9 S at 2.77 to 3.05 Å", "S1": "5 Y at 2.77 to 3.03 Å", "S2": "1 S at 2.14 Å and 4 Y at 2.77 to 3.05 Å"}, "shortest_distances_of_other_pairs_Å": {"Y–Y": 3.91}, "lowest_mixture_of_other_formulas": [{"formula": "Y2S3", "space_group": "Ia-3", "share_of_atoms": 0.833, "formation_energy_eV_per_atom": -2.408, "structure_is_by_analogy": true}, {"formula": "S", "share_of_atoms": 0.167}], "energy_above_that_mixture_meV_per_atom": 17}, "measured": ["Measured on YS2 (phase not stated): density 4.25 g/cm³.", "Measured on YS2 (phase not stated): density 4.35 g/cm³ (x-ray)."], "structure": {"cell": {"a": 7.896, "b": 3.908, "c": 7.86, "beta": 90.22}, "sites": [["Y", "4e", 0.2245, 0.2118, 0.371], ["S", "4e", 0.1312, 0.7377, 0.1259], ["S", "4e", 0.4964, 0.6602, 0.3894]], "relaxed_in": "r²SCAN", "before_relaxation": {"source": "a calculated one from the Alexandria database", "space_group": "P2_1/c", "cell": {"a": 7.935, "b": 3.909, "c": 7.862, "beta": 90.21}, "sites": [["Y", "4e", 0.2246, 0.2135, 0.3716], ["S", "4e", 0.1309, 0.7392, 0.1257], ["S", "4e", 0.4967, 0.6623, 0.3885]]}}, "notes_on_the_results": {"notes": ["With a gap as narrow as this crystal's, r²SCAN can put the wrong valley lowest, as it does in Ge.", "Through its 9 S, Y shares faces with 4 Y, edges with 8 Y, and corners with 4 Y.", "Another structure of this formula, one from OQMD in space group C2/m, lies 14 meV per atom below the crystal. That structure has a formation energy of −2.004 eV per atom and 23.0 Å³ per atom, and is listed with 6 atoms in its primitive cell. On its own mesh of k-points, that structure's gap is 2.3 eV in r²SCAN.", "The Y₂S₃ in the mixture lies 9 meV per atom below a measured form, which is in space group P2_1/m (COD 4030479).", "The relaxed crystal is itself among the listed phases, one built by analogy with a form of TbS₂.", "No moments survive from a start with parallel spins.", "The band gap is indirect, from the zone-boundary point k = (0.5, 0.5, −0.5) to Γ. The least direct gap lies at Γ. Here k is in the reciprocal axes of the conventional cell.", "At its size, the gap in r²SCAN is typically 20 to 40% too narrow, by our tests, and can be under half the real one."]}, "run_times": {"relaxation_and_ground_state": ["The learned potential PET-MAD, first guess at the structure, which DFT may not use (12 atoms): 10 s on 4 vCPUs (Intel Xeon).", "r²SCAN single point, 3 runs (12 atoms): from 12 s (40 k-points, spin-polarised) to 16 s (168 k-points) on 4 vCPUs (AMD EPYC), summing to 43 s.", "r²SCAN relaxation (12 atoms, 72 k-points, 5 steps): 8 s on 16 vCPUs (AMD EPYC).", "r²SCAN single point with band energies (12 atoms, 90 k-points, bands at 167 k-points): 8 s on 16 vCPUs (AMD EPYC).", "r²SCAN single point with band energies, 3 runs (12 atoms, 90 k-points): from 10 s (bands at 10 k-points) to 15 s (bands at 28 k-points) on 4 vCPUs (AMD EPYC), summing to 36 s.", "Together these used 10 vCPU-minutes."]}}